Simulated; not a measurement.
{"formula": "BPSe4", "space_group": "I222", "property": "lattice thermal conductivity", "of": {"temperature_K": 300}, "method": {"name": "the phonons' Boltzmann equation by relaxation times, with three-phonon and isotope scattering, and wave-like tunnelling between branches, on forces from r²SCAN+rVV10", "program": "The DFT code and phono3py 4.13, with our own scripts for the force constants", "known_error": "In our tests near 300 K, some in PBEsol, crystals that were too anharmonic for this method or had imaginary modes came out at 0.3 to 4 times the measured value."}, "notes": ["The crystal is taken as perfectly ordered, and any mixing of its elements on one kind of site, as in a solid solution, would usually lower the conductivity, and greatly if their masses differ widely.", "Wavevectors q are in the reciprocal axes of the conventional cell.", "The remaining notes are on the crystal's structure and ground state.", "The gap in r²SCAN+rVV10 is typically 20 to 30% too narrow, by our tests."], "caution": "Some of these results are doubtful; see the notes after them.", "structure": {"cell": {"a": 5.628, "b": 6.115, "c": 8.732}, "sites": [["B", "2a", 0, 0, 0], ["P", "2b", 0.5, 0, 0], ["Se", "8k", 0.2314, 0.1993, 0.1213]], "relaxed_in": "r²SCAN+rVV10", "starting_structure": "a calculated one from the Alexandria database"}, "values": {"conductivity_W_per_m_K": null}, "ground_state": {"method": "r²SCAN+rVV10", "program": "dft", "energy_above_hull_meV_per_atom": 65, "magnetic_order": "none"}, "notes_on_the_results": {"notes": ["The conductivity isn't settled, since the fitted force constants give imaginary phonons, among them a long sound wave of 4i cm⁻¹ at q = (0, 2/11, 0) (in the Brillouin zone of I222), moving the atoms mostly along a, with 88% of its kinetic energy on Se, which may be the fit's error or a real instability.", "With the imaginary modes simply left out, phono3py gives 5.8 W/(m K) at 300 K, as a mean over directions, with principal values from 0.87 to 15. That is by relaxation times and tunnelling, and without four-phonon scattering. It may be far off, and counts as no value. In our test in DFT, five real crystals with modes of up to 110i cm⁻¹ came out at 0.3 to 1.9 times their measured conductivities.", "In its harmonic spectrum, by frozen waves, a mode at Γ or on the zone's boundary is too soft, beside the calculation's noise, to be sure of its frequency or that it's real."]}, "run_times": {"this_property": ["Drawing of randomly displaced supercells: 2 s on 4 vCPUs (AMD EPYC).", "r²SCAN+rVV10 single point, 72 runs: from 5 s (18 atoms, 36 k-points) to 24 s (30 atoms, 16 k-points) on 16 vCPUs, summing to 14 min.", "r²SCAN+rVV10 single point, 176 runs: from 13 s (18 atoms, 12 k-points) to 44 s (30 atoms, 2×2×2 k-mesh) on 4 vCPUs (Intel Xeon), summing to 66 min.", "r²SCAN DFPT permittivity and Born charges with their ground state (6 atoms, 144 k-points, further k-points of its own for the field's response): 18 s on 16 vCPUs (Intel Xeon).", "phono3py, harmonic phonons, after a fit of force constants to given forces (6 atoms, 2,002 q-points): 38 s on 16 vCPUs (AMD EPYC).", "phono3py, phonon Boltzmann transport by relaxation times with three-phonon scattering, after a fit of force constants to given forces (6 atoms, 2,002 q-points): 2.6 min on 16 vCPUs (AMD EPYC).", "Together these used 9.1 vCPU-hours."]}}